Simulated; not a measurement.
{"formula": "C20H16Br2Fe2", "space_group": "P2_1/c", "property": "orbital make-up of the electronic states", "method": {"name": "r²SCAN+rVV10, with Löwdin's projections of the states", "program": "our DFT code", "known_error": "In our tests on 61 crystals, our DFT code and VASP agreed within 0.05 eV on a centre and 1 point on a share nine times in ten, but another choice of orbitals often changes a share by 10 to 60% of itself, and typically moves a centre by 0.1 eV, or by 0.3 for an early metal's d and 0.7 for a metal's p."}, "notes": ["Our DFT code projects the states on free atoms' orbitals, made orthogonal by Löwdin's method, and our own script averages over energy, so counts and shares are approximate.", "A shell's centre is the mean energy of the middle 80% of its filled states, over all its element's atoms, and its marks are the means around their 10% and 90% points. Its count includes its share of the bonds, so a formally empty shell has one too.", "Energies are from the valence-band top, and states are counted down to −12 eV, or −17 for C 2p and Br 4p. A shell may have gaps between its marks, so its centre is a mean and needn't be a level. Weight in a distant band can pull a mark far out, and the centre too.", "The shares of the highest filled and the lowest empty state are means over any states that are degenerate with them. Those within 0.3 eV can differ, since a flatter band nearby can outweigh that state.", "The rest of the states lies in shells that aren't named, such as most elements' outer s, or in no orbital, as between the atoms. Most metals' empty p shells aren't projected on, so their neighbours' counts and shares take in part of that weight.", "These states are calculated without spin–orbit coupling, which would split Br 4p.", "The remaining notes are on the crystal's structure and ground state.", "In a crystal of molecules, the gap in r²SCAN+rVV10 was typically 35 to 45% narrower than by G₀W₀ in our tests."], "values": {"filled_shells": {"Fe 3d": {"electrons_per_atom": 6.7, "centre_eV": -0.71, "lower_mark_eV": -3.8, "upper_mark_eV": -0.1}, "C 2p": {"electrons_per_atom": 3.1, "centre_eV": null, "lower_mark_eV": null, "upper_mark_eV": -2.0}, "H 1s": {"electrons_per_atom": 0.7, "centre_eV": -7.12, "lower_mark_eV": -9.8, "upper_mark_eV": -4.9}, "Br 4p": {"electrons_per_atom": 5.1, "centre_eV": -3.5, "lower_mark_eV": -6.8, "upper_mark_eV": -1.9}}, "shares_within_0.3_eV_of_the_valence_band_top_percent": {"Fe 3d": 80, "C 2p": 17, "Br 4p": 1, "the rest": 1}, "shares_within_0.3_eV_of_the_conduction_band_bottom_percent": {"Fe 3d": 52, "C 2p": 37, "Br 4p": 3, "H 1s": 1, "the rest": 7}, "shares_of_the_highest_filled_state_percent": {"Fe 3d": 84, "C 2p": 15, "the rest": 1}, "shares_of_the_lowest_empty_state_percent": {"Fe 3d": 51, "C 2p": 34, "Br 4p": 5, "H 1s": 1, "the rest": 9}}, "structure": {"cell": {"a": 8.666, "b": 10.392, "c": 11.757, "beta": 128.76}, "sites": [["Fe", "4e", 0.1754, 0.1655, 0.4601], ["C", "4e", 0.0165, 0.0139, 0.4478], ["C", "4e", 0.0168, 0.6003, 0.2482], ["C", "4e", 0.1039, 0.5948, 0.1781], ["C", "4e", 0.1507, 0.148, -0.0019], ["C", "4e", 0.1586, 0.0234, 0.334], ["C", "4e", 0.1795, 0.5295, 0.955], ["C", "4e", 0.2358, 0.2245, 0.1255], ["C", "4e", 0.2739, 0.1576, 0.9564], ["C", "4e", 0.4105, 0.2189, 0.6606], ["C", "4e", 0.4357, 0.241, 0.0568], ["H", "4e", 0.0129, 0.0958, 0.9398], ["H", "4e", 0.0738, 0.6548, 0.3456], ["H", "4e", 0.179, 0.2407, 0.1839], ["H", "4e", 0.2361, 0.6445, 0.2122], ["H", "4e", 0.2606, 0.0105, 0.3112], ["H", "4e", 0.2475, 0.1109, 0.8636], ["H", "4e", 0.3012, 0.5881, 0.041], ["H", "4e", 0.4461, 0.7307, 0.9452], ["Br", "4e", 0.4186, 0.6097, 0.6771]], "relaxed_in": "r²SCAN+rVV10", "starting_structure": "a measured one from the Crystallography Open Database"}, "ground_state": {"method": "r²SCAN+rVV10", "program": "our DFT code", "energy_above_hull_meV_per_atom": 239, "magnetic_order": "none"}, "notes_on_the_results": {"notes": ["Part of C 2p lies far down, among the s bands, which pull its lower mark down to −11.5 eV, and can pull its centre too, which comes out at −5.86 eV, so neither is given as a value."]}, "run_times": {"this_property": ["Our DFT code, r²SCAN+rVV10 single point with density of states (80 atoms, 3×3×3 k-mesh, 252-point k-mesh for the density of states): 4.3 min on 16 vCPUs (Intel Xeon)."]}}